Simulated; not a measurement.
{"formula": "CuGaS2", "space_group": "I-42d", "property": "the electronic and static permittivities, Born charges and optical vibrations at Γ", "method": {"name": "the dielectric response, starting from the crystal as relaxed in HSE06", "program": "our DFT code", "run_in": "HSE06", "by_quantity": ["birefringence: HSE06, of the electrons alone, at long wavelengths; in size", "refractive index: HSE06, of the electrons alone, at long wavelengths"], "in_general": "Perturbation theory gives the electronic permittivity and, except in most magnets, the Born charges. Where it can't take the ground state's functional, another stands in. Harmonic vibrations give the ions' part. Against measurements, r²SCAN's electronic permittivity was typically 5% off (HSE06's 2%), at worst 31% high or 66% low, and the top frequency 3%. Across 120 crystals, r²SCAN's static permittivity was typically 4% off below 20, and 21% above. Our DFT code gives the electrons' response and force constants. A repeat uses VASP. Our own scripts take slopes where runs give only forces or Berry phases, impose symmetry and sum rules, find the modes, and apply Gonze and Lee's formulas.", "caveats": ["Our DFT code calculated the response to a field and the vibrations at Γ by perturbation theory in HSE06, for the relaxed crystal. The force constants come from a coarser k-mesh than usual, and are corrected by the change that r²SCAN shows between the two. The field's k-mesh was a little too coarse. So the response is corrected by two thirds of the change that r²SCAN shows from that mesh to a converged one, since HSE06's electronic permittivity changed by about that share in our tests."]}, "structure": {"cell": {"a": 5.362, "c": 10.54}, "sites": [["Cu", "4a", 0, 0, 0], ["Ga", "4b", 0, 0, 0.5], ["S", "8d", 0.2551, 0.25, 0.125]], "relaxed_in": "HSE06", "starting_structure": "a measured one from the Crystallography Open Database"}, "values": {"electronic_permittivity": 6.35, "static_permittivity": 8.8, "refractive_index": 2.52, "birefringence": 0.001, "lowest_optical_vibration_at_Γ_in_cm⁻¹": 81, "highest_vibration_at_Γ_without_the_longitudinal_shift_in_cm⁻¹": 364, "highest_vibration_at_Γ_with_the_longitudinal_shift_in_cm⁻¹": 396}, "notes_on_the_results": {"notes": ["Our DFT code calculated the response to a field and the vibrations at Γ by perturbation theory in HSE06, for the relaxed crystal. The force constants come from a coarser k-mesh than usual, and are corrected by the change that r²SCAN shows between the two. The field's k-mesh was a little too coarse. So the response is corrected by two thirds of the change that r²SCAN shows from that mesh to a converged one, since HSE06's electronic permittivity changed by about that share in our tests. Uncorrected, its mean is 6.15.", "Electronic permittivity ε∞, with the ions held: 6.35 in the plane of a and b and 6.35 along c, with a mean of 6.35. Well below the gap and above the vibrations, the mean gives a refractive index of 2.520, and the birefringence is 0.001, with the lower index for a field along c.", "Born charges in e, as means over directions: Cu +0.78, Ga +2.75, S −1.77 (principal values −2.52, −1.57 and −1.21).", "Static permittivity, with the ions free and the cell held: 8.52 in the plane of a and b and 9.20 along c, with a mean of 8.75. Of the 2.40 that the ions add to the mean, 0.80 comes from the vibration at 329 cm⁻¹ (kinetic energy 64% S and 35% Ga), 0.56 from that at 248 cm⁻¹ (75% S, 15% Cu and 10% Ga) and 0.43 from that at 258 cm⁻¹ (81% S and 14% Cu). The polar vibrations' mean frequency, weighted by what each adds and taken over inverse squares, is 286 cm⁻¹. That leaves out those under 167 cm⁻¹, which together add only 0.07.", "Optical vibrations at Γ, without the longitudinal shift, in cm⁻¹: 81* (×2), 99*, 101, 120* (×2), 167* (×2), 202, 248*, 258* (×2), 284, 309, 329* (×2), 355, 357, 359* (×2), 364*. Those marked * are infrared-active. The lowest one's kinetic energy is 77% Cu and 14% S, and the highest one's 83% S and 17% Ga. With the field that a long polar wave brings, the highest frequency in any direction is 396 cm⁻¹, and that vibration's kinetic energy is 76% S and 24% Ga."]}, "run_times": {"this_calculation": ["Our DFT code, HSE06 DFPT Γ-point phonons with their ground state (8 atoms, 32 k-points): 3.6 min on 16 vCPUs (AMD EPYC).", "Our DFT code, r²SCAN DFPT Γ-point phonons with their ground state (8 atoms, 32 k-points): 1.8 min on 4 vCPUs (Intel Xeon).", "Our DFT code, r²SCAN DFPT Γ-point phonons with their ground state (8 atoms, 147 k-points): 3.5 min on 16 vCPUs (Intel Xeon).", "Our DFT code, HSE06 single point (8 atoms, 75 k-points): 26 s on 16 vCPUs (AMD EPYC).", "Our DFT code, HSE06 DFPT permittivity and Born charges with their ground state (8 atoms, 75 k-points): 14 min on 16 vCPUs (Intel Xeon).", "Our DFT code, r²SCAN DFPT permittivity and Born charges with their ground state (8 atoms, 75 k-points): 1.9 min on 4 vCPUs (Intel Xeon).", "Our DFT code, r²SCAN DFPT permittivity and Born charges with their ground state (8 atoms, 147 k-points, 960-point k-mesh for the field's response in a reduced basis): 7.1 min on 16 vCPUs (Intel Xeon).", "Together these used 7.8 vCPU-hours."]}}